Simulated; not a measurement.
{"material": "amorphous Si₀.₉La₀.₁O₁.₁₉N₀.₅₁ on GaN", "family": "amorphous insulators on GaN and silicon carbide", "design": {"channel": "GaN", "host": "Si", "guest": "La", "share": 0.1, "nitrogen": 0.3}, "what": "one periodic stack of amorphous Si₀.₉La₀.₁O₁.₁₉N₀.₅₁ and GaN(0001), with two interfaces", "formula": "Ga120La5H18N147O62Si43", "method": "Quenched from the melt with the learned potential PET-MAD, and partly relaxed in r²SCAN with the channel's inner planes held. The barriers use this stack's line-up, HSE06 edges for the channel, and dielectric-dependent PBE0 edges for the vibrating glass. The channel is two mirrored halves, whose backs are capped with hydrogen and face each other across a gap.", "check_against_measurements": {"summary": "Barriers for holes were compared with 18 photoemission values from three groups, mostly of simple oxides on GaN. A change of insulator within one group's values was 0.63 eV off, against 1.03 eV for predicting no change, but among the metal oxides alone it was hardly better than predicting no change. Barriers for electrons failed the same check (1.6 eV off, no better than no change), and oxynitrides, the interface's own dipole and the other properties are unchecked.", "properties": {"barrier for holes": {"bar": "missed, with an error in a change of 0.63 eV, where 0.5 was allowed and predicting no change gives 1.03", "least_change_taken_as_resolved": "0.65 eV"}}, "failed": {"barrier for electrons": "an error in a change of 1.63 eV, against a bar of 0.50 and 1.60 for predicting no change"}}, "known_limit": "Against 12 measured cases on GaN and SiC, ten of this method's conduction edges were within about 0.8 eV, as often high as low. MgO's was about 3 eV too low, and that of an oxide of Al and Ti 1.5 eV too high. So a change in the barrier for electrons between insulators was no better than predicting none.", "caveats": ["By our own rule, a cell is partly crystallised if its cations' strongest Bragg peak is over half a perfect crystal's. Glassy ones have 0.15 to 0.4 of it, and some lie between.", "The hybrid's gaps of these glasses can miss those of real films by about 2 eV either way. Silica's is 9.9 eV against a measured 8.9 (Afanas'ev and Stesmans, 2000), and MgO's barriers on GaN are 2.3 eV for holes and 0.1 for electrons, against a measured 1.2 and 2.8 (Supardan and colleagues, 2019)."], "against_photoemission": "This very pair wasn't compared. In the check's SiO₂ on GaN, the barrier for holes is within 0.1 eV of the median of 2 series of measurements (whose values span 1.2 eV). Nitrogen moves the valence edge, and this design may miss by another amount.", "quench_ps": 13.8, "partly_crystallised": false, "strongest_bragg_peak_of_the_cations": 0.219, "barriers_ev": {"electrons": 3.433, "holes": -0.048}, "r2scan_gap_at_one_k_point_ev": 0.131, "largest_force_left_ev_angstrom": 0.109, "structure_from_learned_potential": {"lattice_angstrom": [[9.567, 5.524, 0.0], [-9.567, 5.524, 0.0], [0.0, 0.0, 47.928]], "sites_fractional": [["Ga", 0.0012, 0.5046, 0.5833], ["Ga", 0.1683, 0.8394, 0.5812], ["Ga", 0.0007, 0.0005, 0.5823], ["Ga", 0.1741, 0.3331, 0.5875], ["Ga", 0.3344, 0.6719, 0.5875], ["Ga", 0.3414, 0.174, 0.583], ["Ga", 0.5008, 0.5013, 0.5826], ["Ga", 0.6702, 0.8329, 0.5867], ["Ga", 0.5128, 0.006, 0.5872], ["Ga", 0.6732, 0.3344, 0.587], ["Ga", 0.8297, 0.6635, 0.5853], ["Ga", 0.8369, 0.1686, 0.5844], ["N", 0.1677, 0.6706, 0.5714], ["N", 0.3414, 0.003, 0.5732], ["N", 0.1708, 0.168, 0.5705], ["N", 0.331, 0.5032, 0.5726], ["N", 0.5038, 0.8352, 0.5736], ["N", 0.5107, 0.3385, 0.571], ["N", 0.6692, 0.6702, 0.5707], ["N", 0.8318, 0.0007, 0.5716], ["N", 0.6727, 0.1707, 0.5713], ["N", 0.8352, 0.501, 0.5713], ["N", 0.9977, 0.8305, 0.5712], ["N", 0.0065, 0.3377, 0.5738], ["Ga", 0.1673, 0.6665, 0.5306], ["Ga", 0.3359, 0.0011, 0.5311], ["Ga", 0.1675, 0.1676, 0.5305], ["Ga", 0.3321, 0.5003, 0.5316], ["Ga", 0.5008, 0.8335, 0.5322], ["Ga", 0.5027, 0.3346, 0.5307], ["Ga", 0.6674, 0.6678, 0.5307], ["Ga", 0.8318, 0.9994, 0.5309], ["Ga", 0.6673, 0.1676, 0.5311], ["Ga", 0.8325, 0.4996, 0.531], ["Ga", 0.9985, 0.8321, 0.5304], ["Ga", 0.0014, 0.3336, 0.5316], ["N", 0.0, 0.5, 0.5179], ["N", 0.1667, 0.8333, 0.5179], ["N", 0.0, 0.0, 0.5179], ["N", 0.1667, 0.3333, 0.5179], ["N", 0.3333, 0.6667, 0.5179], ["N", 0.3333, 0.1667, 0.5179], ["N", 0.5, 0.5, 0.5179], ["N", 0.6667, 0.8333, 0.5179], ["N", 0.5, 0.0, 0.5179], ["N", 0.6667, 0.3333, 0.5179], ["N", 0.8333, 0.6667, 0.5179], ["N", 0.8333, 0.1667, 0.5179], ["Ga", 0.0, 0.5, 0.477], ["Ga", 0.1667, 0.8333, 0.477], ["Ga", 0.0, 0.0, 0.477], ["Ga", 0.1667, 0.3333, 0.477], ["Ga", 0.3333, 0.6667, 0.477], ["Ga", 0.3333, 0.1667, 0.477], ["Ga", 0.5, 0.5, 0.477], ["Ga", 0.6667, 0.8333, 0.477], ["Ga", 0.5, 0.0, 0.477], ["Ga", 0.6667, 0.3333, 0.477], ["Ga", 0.8333, 0.6667, 0.477], ["Ga", 0.8333, 0.1667, 0.477], ["N", 0.1667, 0.6667, 0.4637], ["N", 0.3333, 1.0, 0.4637], ["N", 0.1667, 0.1667, 0.4637], ["N", 0.3333, 0.5, 0.4637], ["N", 0.5, 0.8333, 0.4637], ["N", 0.5, 0.3333, 0.4637], ["N", 0.6667, 0.6667, 0.4637], ["N", 0.8333, 1.0, 0.4637], ["N", 0.6667, 0.1667, 0.4637], ["N", 0.8333, 0.5, 0.4637], ["N", 0.0, 0.8333, 0.4637], ["N", 1.0, 0.3333, 0.4637], ["Ga", 0.1667, 0.6667, 0.4228], ["Ga", 0.3333, 1.0, 0.4228], ["Ga", 0.1667, 0.1667, 0.4228], ["Ga", 0.3333, 0.5, 0.4228], ["Ga", 0.5, 0.8333, 0.4228], ["Ga", 0.5, 0.3333, 0.4228], ["Ga", 0.6667, 0.6667, 0.4228], ["Ga", 0.8333, 1.0, 0.4228], ["Ga", 0.6667, 0.1667, 0.4228], ["Ga", 0.8333, 0.5, 0.4228], ["Ga", 0.0, 0.8333, 0.4228], ["Ga", 1.0, 0.3333, 0.4228], ["N", 0.0, 0.5, 0.4095], ["N", 0.1667, 0.8333, 0.4095], ["N", 0.0, 0.0, 0.4095], ["N", 0.1667, 0.3333, 0.4095], ["N", 0.3333, 0.6667, 0.4095], ["N", 0.3333, 0.1667, 0.4095], ["N", 0.5, 0.5, 0.4095], ["N", 0.6667, 0.8333, 0.4095], ["N", 0.5, 0.0, 0.4095], ["N", 0.6667, 0.3333, 0.4095], ["N", 0.8333, 0.6667, 0.4095], ["N", 0.8333, 0.1667, 0.4095], ["Ga", 0.0, 0.5, 0.3687], ["Ga", 0.1667, 0.8333, 0.3687], ["Ga", 0.0, 0.0, 0.3687], ["Ga", 0.1667, 0.3333, 0.3687], ["Ga", 0.3333, 0.6667, 0.3687], ["Ga", 0.3333, 0.1667, 0.3687], ["Ga", 0.5, 0.5, 0.3687], ["Ga", 0.6667, 0.8333, 0.3687], ["Ga", 0.5, 0.0, 0.3687], ["Ga", 0.6667, 0.3333, 0.3687], ["Ga", 0.8333, 0.6667, 0.3687], ["Ga", 0.8333, 0.1667, 0.3687], ["N", 0.1667, 0.6667, 0.3553], ["N", 0.3333, 1.0, 0.3553], ["N", 0.1667, 0.1667, 0.3553], ["N", 0.3333, 0.5, 0.3553], ["N", 0.5, 0.8333, 0.3553], ["N", 0.5, 0.3333, 0.3553], ["N", 0.6667, 0.6667, 0.3553], ["N", 0.8333, 1.0, 0.3553], ["N", 0.6667, 0.1667, 0.3553], ["N", 0.8333, 0.5, 0.3553], ["N", 0.0, 0.8333, 0.3553], ["N", 1.0, 0.3333, 0.3553], ["H", 0.3333, 1.0, 0.334], ["H", 0.1667, 0.1667, 0.334], ["H", 0.3333, 0.5, 0.334], ["H", 0.5, 0.8333, 0.334], ["H", 0.6667, 0.6667, 0.334], ["H", 0.6667, 0.1667, 0.334], ["H", 0.8333, 0.5, 0.334], ["H", 0.0, 0.8333, 0.334], ["H", 1.0, 0.3333, 0.334], ["Ga", 0.9925, 0.4937, 0.0015], ["Ga", 0.1695, 0.8289, 0.0045], ["Ga", 0.0038, 0.0006, 0.0045], ["Ga", 0.17, 0.3456, 0.9997], ["Ga", 0.339, 0.6712, 0.003], ["Ga", 0.3258, 0.1563, 0.0006], ["Ga", 0.4948, 0.4986, 0.9972], ["Ga", 0.6748, 0.8356, 0.0026], ["Ga", 0.5048, 0.9975, 0.9989], ["Ga", 0.6591, 0.3212, 0.9992], ["Ga", 0.8339, 0.658, 0.9977], ["Ga", 0.8393, 0.165, 0.9997], ["N", 0.1649, 0.6563, 0.0149], ["N", 0.3393, 0.9974, 0.0143], ["N", 0.1687, 0.1741, 0.013], ["N", 0.3379, 0.5036, 0.0144], ["N", 0.505, 0.8359, 0.0146], ["N", 0.4944, 0.3291, 0.0111], ["N", 0.6677, 0.6608, 0.0113], ["N", 0.8396, 0.0023, 0.0157], ["N", 0.6701, 0.1622, 0.0127], ["N", 0.8251, 0.4906, 0.0137], ["N", 0.9981, 0.8287, 0.0137], ["N", 0.9995, 0.3326, 0.0142], ["Ga", 0.1662, 0.664, 0.0553], ["Ga", 0.3355, 0.0004, 0.0548], ["Ga", 0.1678, 0.169, 0.0544], ["Ga", 0.3343, 0.5001, 0.0546], ["Ga", 0.5008, 0.8346, 0.055], ["Ga", 0.4997, 0.3336, 0.0533], ["Ga", 0.6667, 0.6648, 0.0533], ["Ga", 0.8338, 0.0011, 0.0555], ["Ga", 0.6674, 0.1661, 0.0538], ["Ga", 0.832, 0.4988, 0.0542], ["Ga", 0.9984, 0.8315, 0.0548], ["Ga", 0.9999, 0.333, 0.0545], ["N", 0.0, 0.5, 0.0675], ["N", 0.1667, 0.8333, 0.0675], ["N", 0.0, 0.0, 0.0675], ["N", 0.1667, 0.3333, 0.0675], ["N", 0.3333, 0.6667, 0.0675], ["N", 0.3333, 0.1667, 0.0675], ["N", 0.5, 0.5, 0.0675], ["N", 0.6667, 0.8333, 0.0675], ["N", 0.5, 0.0, 0.0675], ["N", 0.6667, 0.3333, 0.0675], ["N", 0.8333, 0.6667, 0.0675], ["N", 0.8333, 0.1667, 0.0675], ["Ga", 0.0, 0.5, 0.1084], ["Ga", 0.1667, 0.8333, 0.1084], ["Ga", 0.0, 0.0, 0.1084], ["Ga", 0.1667, 0.3333, 0.1084], ["Ga", 0.3333, 0.6667, 0.1084], ["Ga", 0.3333, 0.1667, 0.1084], ["Ga", 0.5, 0.5, 0.1084], ["Ga", 0.6667, 0.8333, 0.1084], ["Ga", 0.5, 0.0, 0.1084], ["Ga", 0.6667, 0.3333, 0.1084], ["Ga", 0.8333, 0.6667, 0.1084], ["Ga", 0.8333, 0.1667, 0.1084], ["N", 0.1667, 0.6667, 0.1217], ["N", 0.3333, 1.0, 0.1217], ["N", 0.1667, 0.1667, 0.1217], ["N", 0.3333, 0.5, 0.1217], ["N", 0.5, 0.8333, 0.1217], ["N", 0.5, 0.3333, 0.1217], ["N", 0.6667, 0.6667, 0.1217], ["N", 0.8333, 1.0, 0.1217], ["N", 0.6667, 0.1667, 0.1217], ["N", 0.8333, 0.5, 0.1217], ["N", 0.0, 0.8333, 0.1217], ["N", 1.0, 0.3333, 0.1217], ["Ga", 0.1667, 0.6667, 0.1626], ["Ga", 0.3333, 1.0, 0.1626], ["Ga", 0.1667, 0.1667, 0.1626], ["Ga", 0.3333, 0.5, 0.1626], ["Ga", 0.5, 0.8333, 0.1626], ["Ga", 0.5, 0.3333, 0.1626], ["Ga", 0.6667, 0.6667, 0.1626], ["Ga", 0.8333, 1.0, 0.1626], ["Ga", 0.6667, 0.1667, 0.1626], ["Ga", 0.8333, 0.5, 0.1626], ["Ga", 0.0, 0.8333, 0.1626], ["Ga", 1.0, 0.3333, 0.1626], ["N", 0.0, 0.5, 0.1759], ["N", 0.1667, 0.8333, 0.1759], ["N", 0.0, 0.0, 0.1759], ["N", 0.1667, 0.3333, 0.1759], ["N", 0.3333, 0.6667, 0.1759], ["N", 0.3333, 0.1667, 0.1759], ["N", 0.5, 0.5, 0.1759], ["N", 0.6667, 0.8333, 0.1759], ["N", 0.5, 0.0, 0.1759], ["N", 0.6667, 0.3333, 0.1759], ["N", 0.8333, 0.6667, 0.1759], ["N", 0.8333, 0.1667, 0.1759], ["Ga", 0.0, 0.5, 0.2168], ["Ga", 0.1667, 0.8333, 0.2168], ["Ga", 0.0, 0.0, 0.2168], ["Ga", 0.1667, 0.3333, 0.2168], ["Ga", 0.3333, 0.6667, 0.2168], ["Ga", 0.3333, 0.1667, 0.2168], ["Ga", 0.5, 0.5, 0.2168], ["Ga", 0.6667, 0.8333, 0.2168], ["Ga", 0.5, 0.0, 0.2168], ["Ga", 0.6667, 0.3333, 0.2168], ["Ga", 0.8333, 0.6667, 0.2168], ["Ga", 0.8333, 0.1667, 0.2168], ["N", 0.1667, 0.6667, 0.2301], ["N", 0.3333, 1.0, 0.2301], ["N", 0.1667, 0.1667, 0.2301], ["N", 0.3333, 0.5, 0.2301], ["N", 0.5, 0.8333, 0.2301], ["N", 0.5, 0.3333, 0.2301], ["N", 0.6667, 0.6667, 0.2301], ["N", 0.8333, 1.0, 0.2301], ["N", 0.6667, 0.1667, 0.2301], ["N", 0.8333, 0.5, 0.2301], ["N", 0.0, 0.8333, 0.2301], ["N", 1.0, 0.3333, 0.2301], ["H", 0.3333, 1.0, 0.2514], ["H", 0.1667, 0.1667, 0.2514], ["H", 0.3333, 0.5, 0.2514], ["H", 0.5, 0.8333, 0.2514], ["H", 0.6667, 0.6667, 0.2514], ["H", 0.6667, 0.1667, 0.2514], ["H", 0.8333, 0.5, 0.2514], ["H", 0.0, 0.8333, 0.2514], ["H", 1.0, 0.3333, 0.2514], ["N", 0.7038, 0.1485, 0.674], ["Si", 0.6517, 0.1637, 0.7074], ["O", 0.9195, 0.4231, 0.961], ["O", 0.4793, 0.8256, 0.672], ["O", 0.4633, 0.5743, 0.7617], ["N", 0.3099, 0.1865, 0.814], ["N", 0.7587, 0.4507, 0.9098], ["Si", 0.3424, 0.0921, 0.7269], ["N", 0.1366, 0.9287, 0.8412], ["Si", 0.0718, 0.8238, 0.8131], ["O", 0.7949, 0.9134, 0.7632], ["O", 0.4031, 0.0331, 0.853], ["O", 0.7212, 0.6492, 0.773], ["N", 0.7318, 0.3358, 0.6256], ["N", 0.1708, 0.423, 0.9626], ["Si", 0.4136, 0.3753, 0.8698], ["O", 0.1309, 0.8375, 0.6262], ["O", 0.5013, 0.5225, 0.6202], ["N", 0.4446, 0.1182, 0.9112], ["O", 0.5819, 0.4612, 0.8679], ["Si", 0.3369, 0.1938, 0.9037], ["N", 0.7771, 0.7165, 0.8956], ["O", 0.5306, 0.6299, 0.8133], ["La", 0.4238, 0.9052, 0.7997], ["O", 0.8628, 0.1646, 0.6255], ["O", 0.315, 0.6454, 0.7311], ["Si", 0.5355, 0.1395, 0.9419], ["N", 0.7021, 0.8892, 0.9651], ["O", 0.0644, 0.8602, 0.9295], ["O", 0.4484, 0.5158, 0.7097], ["O", 0.9943, 0.1242, 0.6686], ["O", 0.3772, 0.3473, 0.6666], ["N", 0.9925, 0.8588, 0.75], ["O", 0.6337, 0.083, 0.88], ["O", 0.6948, 0.0411, 0.7232], ["Si", 0.2873, 0.0814, 0.8423], ["O", 0.9946, 0.8776, 0.6708], ["Si", 0.0018, 0.1493, 0.6348], ["La", 0.034, 0.7585, 0.8773], ["N", 0.3178, 0.1944, 0.869], ["Si", 0.44, 0.5077, 0.6761], ["O", 0.8521, 0.5197, 0.6711], ["O", 0.0687, 0.1476, 0.7561], ["O", 0.9325, 0.9932, 0.7104], ["Si", 0.701, 0.0228, 0.8535], ["Si", 0.6995, 0.1805, 0.6405], ["O", 0.5251, 0.4012, 0.7889], ["O", 0.7537, 0.9294, 0.8702], ["Si", 0.1468, 0.6969, 0.6359], ["O", 0.5739, 0.9248, 0.8341], ["Si", 0.0029, 0.3399, 0.9493], ["N", 0.5211, 0.9945, 0.9568], ["Si", 0.6475, 0.641, 0.6335], ["N", 0.9894, 0.996, 0.6211], ["Si", 0.1465, 0.5867, 0.8154], ["N", 0.6362, 0.2965, 0.9582], ["Si", 0.43, 0.227, 0.7863], ["O", 0.6058, 0.6176, 0.6672], ["O", 0.3579, 0.1867, 0.7556], ["N", 0.1638, 0.2848, 0.6266], ["Si", 0.1344, 0.0136, 0.9447], ["O", 0.4771, 0.6718, 0.8682], ["O", 0.3826, 0.8485, 0.8902], ["N", 0.5765, 0.8103, 0.9154], ["O", 0.9984, 0.5613, 0.6243], ["O", 0.9984, 0.9996, 0.9634], ["O", 0.0194, 0.3775, 0.9157], ["La", 0.7077, 0.9296, 0.6769], ["O", 0.092, 0.5646, 0.8767], ["Si", 0.1244, 0.814, 0.7521], ["Si", 0.0439, 0.0222, 0.7356], ["O", 0.5521, 0.8933, 0.7679], ["O", 0.951, 0.2408, 0.7881], ["O", 0.2716, 0.9277, 0.7384], ["Si", 0.3405, 0.7037, 0.659], ["Si", 0.8545, 0.8098, 0.7729], ["O", 0.0676, 0.6783, 0.8252], ["Si", 0.0886, 0.2914, 0.7685], ["O", 0.4435, 0.4968, 0.9596], ["N", 0.2952, 0.7053, 0.624], ["Si", 0.4525, 0.6301, 0.7314], ["N", 0.0653, 0.6479, 0.7415], ["Si", 0.5588, 0.5603, 0.7849], ["O", 0.1028, 0.4094, 0.747], ["Si", 0.7806, 0.4499, 0.944], ["Si", 0.0643, 0.0383, 0.6861], ["Si", 0.2403, 0.2924, 0.8196], ["O", 0.3735, 0.2095, 0.62], ["O", 0.6763, 0.7984, 0.6255], ["O", 0.8593, 0.9745, 0.9184], ["Si", 0.1312, 0.5448, 0.9074], ["O", 0.0327, 0.427, 0.8273], ["O", 0.1552, 0.7787, 0.9686], ["Si", 0.8567, 0.0097, 0.9506], ["O", 0.5038, 0.1398, 0.7941], ["La", 0.8432, 0.5274, 0.7167], ["O", 0.9244, 0.8139, 0.8036], ["O", 0.3978, 0.3639, 0.9053], ["O", 0.2256, 0.3554, 0.7898], ["La", 0.8578, 0.3662, 0.8705], ["N", 0.2139, 0.625, 0.7843], ["O", 0.2676, 0.0755, 0.9651], ["O", 0.0816, 0.2112, 0.8319], ["Si", 0.3322, 0.54, 0.948], ["O", 0.2957, 0.6459, 0.8337], ["N", 0.828, 0.1771, 0.8421], ["Si", 0.7401, 0.8447, 0.8987], ["O", 0.1958, 0.0857, 0.6572], ["N", 0.4922, 0.1394, 0.7116], ["N", 0.8974, 0.1736, 0.9604], ["Si", 0.1726, 0.5825, 0.7509], ["Si", 0.8289, 0.5032, 0.6383], ["O", 0.5817, 0.0472, 0.6233], ["O", 0.4069, 0.7083, 0.9629], ["O", 0.8409, 0.565, 0.8617], ["Si", 0.9662, 0.2543, 0.8216], ["Si", 0.4658, 0.0184, 0.8826], ["O", 0.1846, 0.119, 0.9187], ["Si", 0.5527, 0.8548, 0.9485], ["O", 0.7674, 0.3114, 0.7219], ["N", 0.3397, 0.4239, 0.8442], ["N", 0.7874, 0.6214, 0.6245], ["Si", 0.6653, 0.917, 0.7457], ["O", 0.5998, 0.7778, 0.7245], ["O", 0.1712, 0.8596, 0.7859], ["N", 0.3004, 0.5881, 0.9147], ["O", 0.0766, 0.6387, 0.9242], ["Si", 0.4142, 0.5998, 0.8376], ["Si", 0.4311, 0.7285, 0.8951], ["Si", 0.7273, 0.5526, 0.886], ["O", 0.1886, 0.6988, 0.6685], ["N", 0.8615, 0.6184, 0.9594], ["Si", 0.2866, 0.2474, 0.6411], ["Si", 0.0718, 0.9352, 0.6408], ["O", 0.3316, 0.5563, 0.6661], ["Si", 0.0301, 0.7161, 0.9471], ["N", 0.1839, 0.0778, 0.7129]]}, "structure_after_r2scan": {"lattice_angstrom": [[9.567, 5.524, 0.0], [-9.567, 5.524, 0.0], [0.0, 0.0, 47.928]], "sites_fractional": [["Ga", 0.9991, 0.5027, 0.5835], ["Ga", 0.1664, 0.8371, 0.5819], ["Ga", 0.9998, 0.9977, 0.5823], ["Ga", 0.1735, 0.3316, 0.5879], ["Ga", 0.3316, 0.6695, 0.5874], ["Ga", 0.3389, 0.1729, 0.5836], ["Ga", 0.5001, 0.5012, 0.5827], ["Ga", 0.6698, 0.8326, 0.5867], ["Ga", 0.5079, 0.0053, 0.5868], ["Ga", 0.6698, 0.3332, 0.5867], ["Ga", 0.8275, 0.6628, 0.5857], ["Ga", 0.8374, 0.1666, 0.5855], ["N", 0.1652, 0.6692, 0.5713], ["N", 0.3378, 0.0017, 0.5729], ["N", 0.1697, 0.1669, 0.5704], ["N", 0.3301, 0.5019, 0.5725], ["N", 0.5023, 0.835, 0.5738], ["N", 0.5077, 0.3372, 0.5709], ["N", 0.6681, 0.6697, 0.5706], ["N", 0.8314, 0.9988, 0.5713], ["N", 0.6728, 0.1695, 0.5718], ["N", 0.8331, 0.4996, 0.5715], ["N", 0.9966, 0.8279, 0.5711], ["N", 0.0061, 0.3373, 0.5737], ["Ga", 0.1668, 0.6665, 0.5308], ["Ga", 0.3351, 0.001, 0.5313], ["Ga", 0.1674, 0.1677, 0.5307], ["Ga", 0.3318, 0.4999, 0.5318], ["Ga", 0.5008, 0.8335, 0.5324], ["Ga", 0.5021, 0.3344, 0.5309], ["Ga", 0.6674, 0.6679, 0.5308], ["Ga", 0.8317, 0.9993, 0.5311], ["Ga", 0.6678, 0.1676, 0.5315], ["Ga", 0.8324, 0.4997, 0.5312], ["Ga", 0.9984, 0.8319, 0.5306], ["Ga", 0.0014, 0.3335, 0.532], ["N", 0.0, 0.5, 0.5179], ["N", 0.1667, 0.8333, 0.5179], ["N", 0.0, 0.0, 0.5179], ["N", 0.1667, 0.3333, 0.5179], ["N", 0.3333, 0.6667, 0.5179], ["N", 0.3333, 0.1667, 0.5179], ["N", 0.5, 0.5, 0.5179], ["N", 0.6667, 0.8333, 0.5179], ["N", 0.5, 0.0, 0.5179], ["N", 0.6667, 0.3333, 0.5179], ["N", 0.8333, 0.6667, 0.5179], ["N", 0.8333, 0.1667, 0.5179], ["Ga", 0.0, 0.5, 0.477], ["Ga", 0.1667, 0.8333, 0.477], ["Ga", 0.0, 0.0, 0.477], ["Ga", 0.1667, 0.3333, 0.477], ["Ga", 0.3333, 0.6667, 0.477], ["Ga", 0.3333, 0.1667, 0.477], ["Ga", 0.5, 0.5, 0.477], ["Ga", 0.6667, 0.8333, 0.477], ["Ga", 0.5, 0.0, 0.477], ["Ga", 0.6667, 0.3333, 0.477], ["Ga", 0.8333, 0.6667, 0.477], ["Ga", 0.8333, 0.1667, 0.477], ["N", 0.1667, 0.6667, 0.4637], ["N", 0.3333, 1.0, 0.4637], ["N", 0.1667, 0.1667, 0.4637], ["N", 0.3333, 0.5, 0.4637], ["N", 0.5, 0.8333, 0.4637], ["N", 0.5, 0.3333, 0.4637], ["N", 0.6667, 0.6667, 0.4637], ["N", 0.8333, 1.0, 0.4637], ["N", 0.6667, 0.1667, 0.4637], ["N", 0.8333, 0.5, 0.4637], ["N", 0.0, 0.8333, 0.4637], ["N", 1.0, 0.3333, 0.4637], ["Ga", 0.1667, 0.6667, 0.4228], ["Ga", 0.3333, 1.0, 0.4228], ["Ga", 0.1667, 0.1667, 0.4228], ["Ga", 0.3333, 0.5, 0.4228], ["Ga", 0.5, 0.8333, 0.4228], ["Ga", 0.5, 0.3333, 0.4228], ["Ga", 0.6667, 0.6667, 0.4228], ["Ga", 0.8333, 1.0, 0.4228], ["Ga", 0.6667, 0.1667, 0.4228], ["Ga", 0.8333, 0.5, 0.4228], ["Ga", 0.0, 0.8333, 0.4228], ["Ga", 1.0, 0.3333, 0.4228], ["N", 0.0, 0.5, 0.4095], ["N", 0.1667, 0.8333, 0.4095], ["N", 0.0, 0.0, 0.4095], ["N", 0.1667, 0.3333, 0.4095], ["N", 0.3333, 0.6667, 0.4095], ["N", 0.3333, 0.1667, 0.4095], ["N", 0.5, 0.5, 0.4095], ["N", 0.6667, 0.8333, 0.4095], ["N", 0.5, 0.0, 0.4095], ["N", 0.6667, 0.3333, 0.4095], ["N", 0.8333, 0.6667, 0.4095], ["N", 0.8333, 0.1667, 0.4095], ["Ga", 0.0, 0.5, 0.3687], ["Ga", 0.1667, 0.8333, 0.3687], ["Ga", 0.0, 0.0, 0.3687], ["Ga", 0.1667, 0.3333, 0.3687], ["Ga", 0.3333, 0.6667, 0.3687], ["Ga", 0.3333, 0.1667, 0.3687], ["Ga", 0.5, 0.5, 0.3687], ["Ga", 0.6667, 0.8333, 0.3687], ["Ga", 0.5, 0.0, 0.3687], ["Ga", 0.6667, 0.3333, 0.3687], ["Ga", 0.8333, 0.6667, 0.3687], ["Ga", 0.8333, 0.1667, 0.3687], ["N", 0.1667, 0.6667, 0.3553], ["N", 0.3333, 1.0, 0.3553], ["N", 0.1667, 0.1667, 0.3553], ["N", 0.3333, 0.5, 0.3553], ["N", 0.5, 0.8333, 0.3553], ["N", 0.5, 0.3333, 0.3553], ["N", 0.6667, 0.6667, 0.3553], ["N", 0.8333, 1.0, 0.3553], ["N", 0.6667, 0.1667, 0.3553], ["N", 0.8333, 0.5, 0.3553], ["N", 0.0, 0.8333, 0.3553], ["N", 1.0, 0.3333, 0.3553], ["H", 0.3333, 1.0, 0.334], ["H", 0.1667, 0.1667, 0.334], ["H", 0.3333, 0.5, 0.334], ["H", 0.5, 0.8333, 0.334], ["H", 0.6667, 0.6667, 0.334], ["H", 0.6667, 0.1667, 0.334], ["H", 0.8333, 0.5, 0.334], ["H", 0.0, 0.8333, 0.334], ["H", 1.0, 0.3333, 0.334], ["Ga", 0.9956, 0.4972, 0.0015], ["Ga", 0.1639, 0.8277, 0.0032], ["Ga", 0.9985, 0.0006, 0.0043], ["Ga", 0.1682, 0.3449, 0.9995], ["Ga", 0.3373, 0.6725, 0.0028], ["Ga", 0.3215, 0.1552, 0.0004], ["Ga", 0.4911, 0.5005, 0.9966], ["Ga", 0.6704, 0.8374, 0.002], ["Ga", 0.5025, 0.0, 0.9988], ["Ga", 0.6607, 0.3261, 0.9983], ["Ga", 0.8269, 0.6561, 0.9979], ["Ga", 0.839, 0.1695, 0.9997], ["N", 0.1668, 0.6606, 0.0152], ["N", 0.3346, 0.996, 0.0138], ["N", 0.1656, 0.1726, 0.0131], ["N", 0.3357, 0.5046, 0.0143], ["N", 0.5026, 0.8381, 0.0146], ["N", 0.4919, 0.3302, 0.0107], ["N", 0.6634, 0.6626, 0.0114], ["N", 0.8354, 0.0032, 0.0155], ["N", 0.668, 0.1657, 0.0124], ["N", 0.8251, 0.4935, 0.0137], ["N", 0.9933, 0.8288, 0.0135], ["N", 0.0005, 0.3333, 0.015], ["Ga", 0.1665, 0.6647, 0.0552], ["Ga", 0.3346, 0.9998, 0.0545], ["Ga", 0.1673, 0.169, 0.0543], ["Ga", 0.3339, 0.5002, 0.0545], ["Ga", 0.5004, 0.8347, 0.0548], ["Ga", 0.4993, 0.3339, 0.0529], ["Ga", 0.6661, 0.6651, 0.0532], ["Ga", 0.8333, 0.0012, 0.0553], ["Ga", 0.6673, 0.1669, 0.0536], ["Ga", 0.8319, 0.499, 0.0541], ["Ga", 0.9979, 0.8314, 0.0545], ["Ga", 0.0002, 0.333, 0.0546], ["N", 0.0, 0.5, 0.0675], ["N", 0.1667, 0.8333, 0.0675], ["N", 0.0, 0.0, 0.0675], ["N", 0.1667, 0.3333, 0.0675], ["N", 0.3333, 0.6667, 0.0675], ["N", 0.3333, 0.1667, 0.0675], ["N", 0.5, 0.5, 0.0675], ["N", 0.6667, 0.8333, 0.0675], ["N", 0.5, 0.0, 0.0675], ["N", 0.6667, 0.3333, 0.0675], ["N", 0.8333, 0.6667, 0.0675], ["N", 0.8333, 0.1667, 0.0675], ["Ga", 0.0, 0.5, 0.1084], ["Ga", 0.1667, 0.8333, 0.1084], ["Ga", 0.0, 0.0, 0.1084], ["Ga", 0.1667, 0.3333, 0.1084], ["Ga", 0.3333, 0.6667, 0.1084], ["Ga", 0.3333, 0.1667, 0.1084], ["Ga", 0.5, 0.5, 0.1084], ["Ga", 0.6667, 0.8333, 0.1084], ["Ga", 0.5, 0.0, 0.1084], ["Ga", 0.6667, 0.3333, 0.1084], ["Ga", 0.8333, 0.6667, 0.1084], ["Ga", 0.8333, 0.1667, 0.1084], ["N", 0.1667, 0.6667, 0.1217], ["N", 0.3333, 1.0, 0.1217], ["N", 0.1667, 0.1667, 0.1217], ["N", 0.3333, 0.5, 0.1217], ["N", 0.5, 0.8333, 0.1217], ["N", 0.5, 0.3333, 0.1217], ["N", 0.6667, 0.6667, 0.1217], ["N", 0.8333, 1.0, 0.1217], ["N", 0.6667, 0.1667, 0.1217], ["N", 0.8333, 0.5, 0.1217], ["N", 0.0, 0.8333, 0.1217], ["N", 1.0, 0.3333, 0.1217], ["Ga", 0.1667, 0.6667, 0.1626], ["Ga", 0.3333, 1.0, 0.1626], ["Ga", 0.1667, 0.1667, 0.1626], ["Ga", 0.3333, 0.5, 0.1626], ["Ga", 0.5, 0.8333, 0.1626], ["Ga", 0.5, 0.3333, 0.1626], ["Ga", 0.6667, 0.6667, 0.1626], ["Ga", 0.8333, 1.0, 0.1626], ["Ga", 0.6667, 0.1667, 0.1626], ["Ga", 0.8333, 0.5, 0.1626], ["Ga", 0.0, 0.8333, 0.1626], ["Ga", 1.0, 0.3333, 0.1626], ["N", 0.0, 0.5, 0.1759], ["N", 0.1667, 0.8333, 0.1759], ["N", 0.0, 0.0, 0.1759], ["N", 0.1667, 0.3333, 0.1759], ["N", 0.3333, 0.6667, 0.1759], ["N", 0.3333, 0.1667, 0.1759], ["N", 0.5, 0.5, 0.1759], ["N", 0.6667, 0.8333, 0.1759], ["N", 0.5, 0.0, 0.1759], ["N", 0.6667, 0.3333, 0.1759], ["N", 0.8333, 0.6667, 0.1759], ["N", 0.8333, 0.1667, 0.1759], ["Ga", 0.0, 0.5, 0.2168], ["Ga", 0.1667, 0.8333, 0.2168], ["Ga", 0.0, 0.0, 0.2168], ["Ga", 0.1667, 0.3333, 0.2168], ["Ga", 0.3333, 0.6667, 0.2168], ["Ga", 0.3333, 0.1667, 0.2168], ["Ga", 0.5, 0.5, 0.2168], ["Ga", 0.6667, 0.8333, 0.2168], ["Ga", 0.5, 0.0, 0.2168], ["Ga", 0.6667, 0.3333, 0.2168], ["Ga", 0.8333, 0.6667, 0.2168], ["Ga", 0.8333, 0.1667, 0.2168], ["N", 0.1667, 0.6667, 0.2301], ["N", 0.3333, 1.0, 0.2301], ["N", 0.1667, 0.1667, 0.2301], ["N", 0.3333, 0.5, 0.2301], ["N", 0.5, 0.8333, 0.2301], ["N", 0.5, 0.3333, 0.2301], ["N", 0.6667, 0.6667, 0.2301], ["N", 0.8333, 1.0, 0.2301], ["N", 0.6667, 0.1667, 0.2301], ["N", 0.8333, 0.5, 0.2301], ["N", 0.0, 0.8333, 0.2301], ["N", 1.0, 0.3333, 0.2301], ["H", 0.3333, 1.0, 0.2514], ["H", 0.1667, 0.1667, 0.2514], ["H", 0.3333, 0.5, 0.2514], ["H", 0.5, 0.8333, 0.2514], ["H", 0.6667, 0.6667, 0.2514], ["H", 0.6667, 0.1667, 0.2514], ["H", 0.8333, 0.5, 0.2514], ["H", 0.0, 0.8333, 0.2514], ["H", 1.0, 0.3333, 0.2514], ["N", 0.6699, 0.1505, 0.6751], ["Si", 0.6242, 0.1639, 0.7095], ["O", 0.9415, 0.4367, 0.9654], ["O", 0.471, 0.8198, 0.6703], ["O", 0.4376, 0.5727, 0.7621], ["N", 0.2782, 0.1875, 0.8148], ["N", 0.7001, 0.445, 0.9069], ["Si", 0.3186, 0.0927, 0.729], ["N", 0.1122, 0.929, 0.8423], ["Si", 0.045, 0.8268, 0.814], ["O", 0.7702, 0.9153, 0.7634], ["O", 0.3785, 0.0392, 0.8537], ["O", 0.694, 0.6524, 0.7749], ["N", 0.7124, 0.3379, 0.6261], ["N", 0.1726, 0.4103, 0.9617], ["Si", 0.3807, 0.3786, 0.8696], ["O", 0.1287, 0.8323, 0.6263], ["O", 0.5007, 0.5242, 0.62], ["N", 0.4201, 0.1196, 0.9115], ["O", 0.5475, 0.4738, 0.8652], ["Si", 0.3149, 0.1994, 0.9042], ["N", 0.7573, 0.7237, 0.8931], ["O", 0.4983, 0.6316, 0.8139], ["La", 0.3964, 0.9063, 0.7999], ["O", 0.8717, 0.1566, 0.6234], ["O", 0.2911, 0.6428, 0.7307], ["Si", 0.5111, 0.1369, 0.9418], ["N", 0.6894, 0.8905, 0.9646], ["O", 0.0442, 0.8537, 0.9303], ["O", 0.4335, 0.5179, 0.7103], ["O", 0.9887, 0.1183, 0.6678], ["O", 0.3811, 0.3475, 0.6671], ["N", 0.9657, 0.8577, 0.7508], ["O", 0.6096, 0.0873, 0.8808], ["O", 0.6728, 0.042, 0.7231], ["Si", 0.2603, 0.0844, 0.843], ["O", 0.9929, 0.8733, 0.6709], ["Si", 0.0047, 0.1441, 0.6341], ["La", 0.0108, 0.7543, 0.8766], ["N", 0.2903, 0.1978, 0.8697], ["Si", 0.4341, 0.5066, 0.6768], ["O", 0.8435, 0.5183, 0.6715], ["O", 0.0351, 0.1486, 0.7543], ["O", 0.9087, 0.9816, 0.7091], ["Si", 0.6734, 0.0271, 0.8536], ["Si", 0.6436, 0.1834, 0.6433], ["O", 0.4975, 0.4034, 0.7905], ["O", 0.7348, 0.9403, 0.8699], ["Si", 0.1379, 0.6883, 0.6361], ["O", 0.5423, 0.9247, 0.8358], ["Si", 0.0006, 0.3437, 0.9508], ["N", 0.507, 0.9965, 0.9568], ["Si", 0.644, 0.6435, 0.6342], ["N", 0.9954, 0.9919, 0.6207], ["Si", 0.1189, 0.5889, 0.8153], ["N", 0.6144, 0.2978, 0.9576], ["Si", 0.4018, 0.2295, 0.7879], ["O", 0.5993, 0.6173, 0.6676], ["O", 0.3325, 0.1904, 0.7569], ["N", 0.1681, 0.2802, 0.6264], ["Si", 0.1173, 0.0073, 0.9451], ["O", 0.4493, 0.674, 0.8684], ["O", 0.3588, 0.8516, 0.8906], ["N", 0.5585, 0.8149, 0.9149], ["O", 0.9878, 0.5558, 0.6241], ["O", 0.9828, 0.9968, 0.9635], ["O", 0.0041, 0.3758, 0.9169], ["La", 0.6979, 0.9452, 0.6769], ["O", 0.0681, 0.5553, 0.8762], ["Si", 0.0997, 0.8154, 0.7533], ["Si", 0.0168, 0.0198, 0.7358], ["O", 0.5256, 0.8962, 0.7676], ["O", 0.9184, 0.24, 0.7873], ["O", 0.2484, 0.9289, 0.7403], ["Si", 0.3313, 0.6953, 0.6585], ["Si", 0.8281, 0.8116, 0.7739], ["O", 0.0385, 0.6793, 0.8253], ["Si", 0.0577, 0.2911, 0.7681], ["O", 0.4492, 0.5092, 0.9586], ["N", 0.2843, 0.6951, 0.6235], ["Si", 0.4299, 0.63, 0.7319], ["N", 0.0446, 0.6517, 0.7417], ["Si", 0.531, 0.562, 0.7863], ["O", 0.0757, 0.4118, 0.7469], ["Si", 0.714, 0.4568, 0.9404], ["Si", 0.0484, 0.0297, 0.6867], ["Si", 0.2053, 0.2912, 0.8198], ["O", 0.3767, 0.2079, 0.6205], ["O", 0.6725, 0.7999, 0.6254], ["O", 0.8437, 0.9782, 0.9179], ["Si", 0.1092, 0.54, 0.9072], ["O", 0.0021, 0.4284, 0.8264], ["O", 0.1143, 0.7482, 0.9693], ["Si", 0.8438, 0.012, 0.9502], ["O", 0.4754, 0.1423, 0.7957], ["La", 0.8256, 0.5289, 0.7181], ["O", 0.8996, 0.8205, 0.8046], ["O", 0.3722, 0.3692, 0.9054], ["O", 0.193, 0.3514, 0.7896], ["La", 0.8283, 0.3641, 0.8707], ["N", 0.1912, 0.6278, 0.7846], ["O", 0.2499, 0.0612, 0.9657], ["O", 0.0455, 0.209, 0.8315], ["Si", 0.326, 0.5392, 0.9472], ["O", 0.2657, 0.6505, 0.8345], ["N", 0.7936, 0.1825, 0.841], ["Si", 0.7221, 0.8522, 0.8978], ["O", 0.1966, 0.0834, 0.6578], ["N", 0.4645, 0.1369, 0.7126], ["N", 0.8879, 0.1754, 0.9605], ["Si", 0.1504, 0.585, 0.7513], ["Si", 0.82, 0.5045, 0.6391], ["O", 0.5532, 0.0504, 0.6238], ["O", 0.3966, 0.7084, 0.9629], ["O", 0.8117, 0.5617, 0.8605], ["Si", 0.9339, 0.2562, 0.8208], ["Si", 0.4412, 0.021, 0.8828], ["O", 0.1664, 0.1196, 0.9206], ["Si", 0.5392, 0.8569, 0.9483], ["O", 0.7428, 0.3108, 0.7232], ["N", 0.3015, 0.424, 0.8445], ["N", 0.7846, 0.6253, 0.6246], ["Si", 0.6398, 0.9173, 0.746], ["O", 0.5765, 0.7781, 0.725], ["O", 0.1448, 0.8626, 0.787], ["N", 0.2809, 0.5926, 0.9154], ["O", 0.0419, 0.6298, 0.9218], ["Si", 0.3814, 0.6009, 0.838], ["Si", 0.4091, 0.733, 0.8954], ["Si", 0.6947, 0.559, 0.8826], ["O", 0.1805, 0.6901, 0.6684], ["N", 0.8253, 0.6093, 0.9577], ["Si", 0.2889, 0.2444, 0.642], ["Si", 0.075, 0.9337, 0.6416], ["O", 0.3235, 0.5482, 0.6649], ["Si", 0.998, 0.7008, 0.9461], ["N", 0.1609, 0.0759, 0.7141]]}, "definitions": "The barrier for holes is the channel's valence edge less the insulator's, and that for electrons is the insulator's conduction edge less the channel's. By our own rule, the glass's valence edge passes over one filled level for every 20 anions, which in oxides usually puts it 0.2 to 0.7 eV under the highest, and with nitrogen can put it further. Its conduction edge passes over up to as many empty levels that are spread over fewer than ten atoms.", "run_times": ["r²SCAN and HSE06 on the channel's crystal (4 atoms): 11 s on 16 vCPUs (Intel Xeon).", "melt, quench and vibrations of the glass with PET-MAD, 6 runs (116 atoms): 2,713 to 3,152 s each on 4 vCPUs (AMD EPYC).", "r²SCAN relaxation of the glass in the DFT code, 6 runs (116 atoms): 167 to 418 s each on 16 vCPUs (AMD EPYC, Intel Xeon).", "levels of the glass in the DFT code, once with HSE06 and twice with dielectric-dependent PBE0, 6 runs (116 atoms): 195 to 285 s each on 16 vCPUs (AMD EPYC).", "melt and quench of the insulator on the channel with PET-MAD, 10 runs (305 atoms): 1,014 to 4,996 s each on 16 vCPUs (AMD EPYC, Intel Xeon).", "r²SCAN relaxation of the stack in the DFT code, 10 runs (395 atoms): 495 to 1,679 s each on 16 vCPUs (AMD EPYC, Intel Xeon)."]}